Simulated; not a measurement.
{"material": "TiRu on GaN(000-1)", "family": "contacts to nitride semiconductors", "design": {"semiconductor": "GaN", "face": "(000-1)", "contact": "TiRu"}, "name": "TiRu on GaN(000-1)", "semiconductor": "GaN", "semiconductor_face": "(000-1)", "contact": "TiRu", "contact_structure": "relaxed from COD 1537946", "contact_space_group": "Pm-3m", "spin": "none, so any magnetic order is left out", "terminating_element": null, "segregated_element": null, "method": "Periodic cells of alternating semiconductor and contact, each with two interfaces and its own orientation of the contact, which takes the strain. The learned potential PET-MAD chose each cell's endings and arrangement. Our DFT code then relaxed all but the semiconductor's middle in r²SCAN (PAW, 480 eV). A barrier joins r²SCAN's Fermi level to the bulk's HSE06 band edges through the electrostatic potential in that middle, with spin–orbit coupling in the valence edge. It is the named face's, and the interface energy is the mean of that face's and the opposite one's. The interface energy is against the bulk semiconductor and the strained contact, whose strain energy is the learned potential's, at the chemical potentials given, which are in the middle of any range that is left free, and against the pure element for any added atoms. That with no reservoir has each cell at the potentials that favour it least, of those that the two crystals allow. A relaxation has settled once its forces are under 0.12 eV/Å and the next step promises under 0.03 eV, or once they are under 0.35 eV/Å and two steps have gained under 0.03 eV.", "check_against_measurements": {"summary": "This method failed its comparison with measurements on such contacts. Against published electron barriers of 13 contacts on GaN and AlN, it was 1.16 eV off (root mean square), though studies of n-type and p-type layers differ by more than that among themselves. Within one study, the difference between two contacts was 1.00 eV off, which is worse than the 0.42 eV of predicting none. AlGaN₂, BN, most compounds and interface energies are unchecked. That comparison came before the search was made to favour stoichiometric faces, and a rerun of most of its cases was still worse than predicting none. The calculated gaps of GaN and AlN are 3.15 and 5.61 eV, against a measured 3.43 (Liu et al., MRS Proceedings) and 6.02 (Physical Review B 82, 075208, 2010). So these values are this method's, and aren't known to be a real contact's.", "properties": {}}, "notes": ["with one cell, the barrier is that of the arrangement found, and another search could give a different one", "on this polar face the barrier is rough, as the potential's slope in the semiconductor's middle is followed in a straight line to the face", "every interface is clean and at 0 K; the search lets the outer 3 to 4 Å of each crystal mix, which for a reactive metal can take up most or all of the contact, as that may be only 11 Å thick", "the search is short and can miss the lowest arrangement, and the barriers have no image lowering or band bending", "the k-mesh is shifted to leave out the zone's centre, so states at a band's very edge aren't sampled; a negative barrier means that the Fermi level lies in the band, and its size is rough", "VASP supplied the band edges' small steps from the k-mesh to the true extrema, and the spin–orbit shift", "in choosing the cells, any more or less N than a stoichiometric face has was priced at whichever end of the semiconductor's range of chemical potentials favours it least", "the search could add or remove outer atoms, so the element that meets the contact needn't be the one that usually ends this face"], "caution": "Some of these results are doubtful; see the notes after them.", "electron_barrier_eV": 1.34, "hole_barrier_eV": 1.82, "hse06_band_gap_eV": 3.15, "interface_energy_J_per_m2": 1.79, "interface_energy_with_no_reservoir_J_per_m2": 2.85, "values_are": "means over the cells", "cells_without_a_result": 0, "barrier_standard_error_eV": 0.27, "barrier_standard_error_is": "from the 0.27 eV by which such a contact's cells usually scatter", "chemical_potentials_against_the_elements_eV": {"Ga": -0.65, "N": -0.65, "Ti": -0.85, "Ru": -0.85}, "cells": [{"contact_face": "(111)", "contact_strains_percent": [-2.7, -2.7], "area_angstrom2": 61.6, "formula": "Ga57N63Ru27Ti32", "electron_barrier_eV": 1.34, "hole_barrier_eV": 1.82, "interface_energy_J_per_m2": 1.79, "rough_electron_barrier_at_the_opposite_face_eV": 0.19, "k_mesh": [4, 4, 1], "largest_force_eV_per_angstrom": 0.078, "relaxation_settled": true, "thickest_mixed_layer_angstrom": 1.1, "contact_atoms": 59, "contact_atoms_over_3.6_angstrom_from_the_semiconductors": 31, "structure_from_the_learned_potential": {"lattice_angstrom": [[6.377, 5.523, 0.0], [-7.971, 2.761, 0.0], [1.477, -2.113, 36.025]], "species": ["Ru", "Ru", "Ru", "Ru", "Ti", "Ti", "Ti", "Ti", "Ru", "Ru", "Ru", "N", "Ti", "N", "Ti", "N", "N", "Ti", "N", "N", "Ti", "N", "Ga", "Ga", "Ga", "N", "N", "Ga", "Ga", "N", "N", "N", "Ga", "N", "Ga", "Ga", "Ga", "Ga", "Ga", "Ga", "Ga", "Ga", "N", "N", "N", "N", "N", "N", "N", "Ga", "Ga", "Ga", "Ga", "Ga", "Ga", "Ga", "N", "N", "N", "N", "N", "N", "N", "Ga", "Ga", "Ga", "Ga", "Ga", "Ga", "Ga", "N", "N", "N", "N", "N", "N", "N", "Ga", "Ga", "Ga", "Ga", "Ga", "Ga", "Ga", "N", "N", "N", "N", "N", "N", "N", "Ga", "Ga", "Ga", "Ga", "Ga", "Ga", "Ga", "N", "N", "N", "N", "N", "N", "N", "Ga", "Ga", "Ga", "Ga", "Ga", "Ga", "Ga", "N", "N", "N", "N", "N", "N", "N", "Ga", "Ga", "Ga", "Ga", "Ga", "Ga", "Ga", "N", "N", "N", "N", "N", "N", "N", "Ga", "Ti", "Ti", "Ti", "Ti", "N", "Ru", "Ru", "Ru", "Ru", "Ti", "Ti", "Ti", "Ti", "Ru", "Ru", "Ru", "Ru", "Ti", "Ti", "Ti", "Ti", "Ru", "Ru", "Ru", "Ru", "Ti", "Ti", "Ti", "Ti", "Ru", "Ru", "Ru", "Ru", "Ti", "Ti", "Ti", "Ti", "Ru", "Ru", "Ru", "Ru", "Ti", "Ti", "Ti", "Ti"], "cartesian_positions_angstrom": [[-1.11, 4.598, -13.161], [2.836, 3.224, -13.177], [-4.203, 1.839, -13.128], [-0.296, 0.357, -13.034], [1.196, 5.086, -12.251], [-5.734, 3.758, -12.01], [-2.682, 6.279, -12.029], [-1.946, 2.354, -11.939], [0.364, 2.736, -11.536], [3.52, 5.323, -11.439], [-0.029, 6.927, -11.368], [3.556, 3.227, -11.234], [-0.274, 0.312, -10.43], [1.429, 1.386, -10.129], [-3.946, 1.94, -10.414], [-1.699, 6.529, -10.097], [1.69, 5.556, -10.113], [-1.22, 4.585, -10.4], [-2.833, 3.593, -10.166], [-2.023, 1.07, -10.043], [2.06, 3.484, -10.048], [-4.774, 2.707, -7.695], [-6.362, 3.725, -8.189], [1.565, 6.258, -8.121], [-1.603, 6.467, -8.123], [-0.047, 5.516, -7.462], [-0.022, 0.046, -7.581], [-3.121, 3.681, -8.184], [-1.702, 0.969, -8.073], [1.595, 2.783, -7.493], [-3.122, 5.473, -7.435], [3.184, 5.525, -7.365], [-0.071, 3.643, -8.172], [-1.615, 2.749, -7.399], [3.304, 3.691, -7.899], [-4.778, 2.749, -5.571], [-3.163, 5.5, -5.462], [-1.594, 2.761, -5.47], [-0.01, 5.522, -5.498], [-0.002, 0.012, -5.539], [1.584, 2.769, -5.491], [3.19, 5.535, -5.426], [-6.366, 3.674, -4.938], [3.195, 3.67, -4.888], [-3.207, 3.661, -4.891], [-1.592, 6.461, -4.892], [-1.578, 0.918, -4.873], [-0.001, 3.688, -4.876], [1.581, 6.456, -4.895], [-6.377, 3.682, -2.917], [3.188, 3.682, -2.917], [-3.188, 3.682, -2.917], [-1.594, 6.443, -2.917], [-1.594, 0.92, -2.917], [0.0, 3.682, -2.917], [1.594, 6.443, -2.917], [-4.783, 2.761, -2.277], [-3.188, 5.522, -2.277], [-1.594, 2.761, -2.277], [0.0, 5.522, -2.277], [0.0, 0.0, -2.277], [1.594, 2.761, -2.277], [3.188, 5.522, -2.277], [-4.783, 2.761, -0.32], [-3.188, 5.522, -0.32], [-1.594, 2.761, -0.32], [0.0, 5.522, -0.32], [0.0, 0.0, -0.32], [1.594, 2.761, -0.32], [3.188, 5.522, -0.32], [-6.377, 3.682, 0.32], [3.188, 3.682, 0.32], [-3.188, 3.682, 0.32], [-1.594, 6.443, 0.32], [-1.594, 0.92, 0.32], [0.0, 3.682, 0.32], [1.594, 6.443, 0.32], [-6.377, 3.682, 2.277], [3.188, 3.682, 2.277], [-3.188, 3.682, 2.277], [-1.594, 6.443, 2.277], [-1.594, 0.92, 2.277], [0.0, 3.682, 2.277], [1.594, 6.443, 2.277], [-4.783, 2.761, 2.917], [-3.188, 5.522, 2.917], [-1.594, 2.761, 2.917], [0.0, 5.522, 2.917], [0.0, 0.0, 2.917], [1.594, 2.761, 2.917], [3.188, 5.522, 2.917], [-4.775, 2.763, 4.864], [-3.194, 5.522, 4.867], [-1.593, 2.767, 4.872], [0.007, 5.523, 4.864], [0.0, 0.002, 4.861], [1.593, 2.772, 4.862], [3.186, 5.522, 4.864], [-6.373, 3.69, 5.488], [3.184, 3.684, 5.524], [-3.189, 3.684, 5.523], [-1.592, 6.44, 5.491], [-1.599, 0.919, 5.502], [0.002, 3.686, 5.525], [1.598, 6.446, 5.519], [-6.364, 3.702, 7.419], [-1.588, 6.43, 7.426], [-1.607, 0.912, 7.441], [1.599, 6.452, 7.469], [3.18, 3.684, 7.476], [0.004, 3.691, 7.479], [-3.193, 3.69, 7.479], [-7.953, 2.762, 8.022], [-1.592, 2.744, 8.084], [-3.185, 5.543, 8.098], [-4.805, 2.772, 8.108], [0.005, 5.543, 8.118], [1.586, 2.753, 8.142], [3.185, 5.52, 8.14], [-1.508, 8.232, 9.914], [-1.585, 2.689, 10.015], [-4.851, 2.805, 10.058], [-3.139, 5.585, 10.05], [1.53, 2.727, 10.096], [0.006, 5.624, 10.07], [3.207, 5.493, 10.095], [-3.175, 3.688, 10.514], [-0.046, 3.759, 10.643], [-1.516, 0.83, 10.661], [-1.594, 6.493, 10.755], [-6.431, 3.674, 10.856], [3.152, 3.638, 10.744], [1.656, 6.492, 10.747], [-3.336, 3.783, 12.402], [-0.646, 0.359, 12.42], [-0.572, 4.055, 12.509], [2.941, 3.237, 12.674], [1.925, 6.788, 12.72], [-0.439, 2.2, 12.853], [-5.838, 3.3, 13.522], [-2.838, 6.114, 13.743], [1.263, 4.765, 13.936], [-2.132, 2.005, 13.961], [-0.423, 6.623, 14.556], [0.481, 2.371, 14.577], [3.634, 5.246, 14.663], [-3.651, 3.836, 14.804], [5.998, 5.667, 15.555], [-1.184, 4.291, 15.626], [2.816, 2.902, 15.635], [1.926, 7.074, 15.662], [-1.974, 2.004, 16.504], [-6.008, 3.352, 16.485], [1.17, 4.755, 16.51], [-2.757, 6.142, 16.472], [0.406, 2.443, 17.43], [-3.59, 3.833, 17.456], [3.591, 5.223, 17.424], [-0.416, 6.6, 17.432], [1.98, 7.06, 18.336], [5.978, 5.671, 18.339], [-1.203, 4.3, 18.335], [2.793, 2.914, 18.324], [-1.992, 1.991, 19.271], [-5.985, 3.367, 19.248], [1.189, 4.763, 19.246], [-2.792, 6.14, 19.25], [-0.405, 6.581, 20.158], [3.585, 5.222, 20.167], [-3.593, 3.833, 20.159], [0.394, 2.469, 20.156], [1.983, 7.06, 21.095], [5.984, 5.665, 21.081], [-1.207, 4.299, 21.081], [2.779, 2.924, 21.04], [-2.772, 6.143, 21.998], [1.197, 4.809, 22.034], [-6.032, 3.345, 21.981], [-1.976, 1.98, 22.01]]}, "structure_relaxed_in_r2scan": {"lattice_angstrom": [[6.377, 5.523, 0.0], [-7.971, 2.761, 0.0], [1.544, -2.112, 35.993]], "species": ["Ru", "Ru", "Ru", "Ru", "Ti", "Ti", "Ti", "Ti", "Ru", "Ru", "Ru", "N", "Ti", "N", "Ti", "N", "N", "Ti", "N", "N", "Ti", "N", "Ga", "Ga", "Ga", "N", "N", "Ga", "Ga", "N", "N", "N", "Ga", "N", "Ga", "Ga", "Ga", "Ga", "Ga", "Ga", "Ga", "Ga", "N", "N", "N", "N", "N", "N", "N", "Ga", "Ga", "Ga", "Ga", "Ga", "Ga", "Ga", "N", "N", "N", "N", "N", "N", "N", "Ga", "Ga", "Ga", "Ga", "Ga", "Ga", "Ga", "N", "N", "N", "N", "N", "N", "N", "Ga", "Ga", "Ga", "Ga", "Ga", "Ga", "Ga", "N", "N", "N", "N", "N", "N", "N", "Ga", "Ga", "Ga", "Ga", "Ga", "Ga", "Ga", "N", "N", "N", "N", "N", "N", "N", "Ga", "Ga", "Ga", "Ga", "Ga", "Ga", "Ga", "N", "N", "N", "N", "N", "N", "N", "Ga", "Ga", "Ga", "Ga", "Ga", "Ga", "Ga", "N", "N", "N", "N", "N", "N", "N", "Ga", "Ti", "Ti", "Ti", "Ti", "N", "Ru", "Ru", "Ru", "Ru", "Ti", "Ti", "Ti", "Ti", "Ru", "Ru", "Ru", "Ru", "Ti", "Ti", "Ti", "Ti", "Ru", "Ru", "Ru", "Ru", "Ti", "Ti", "Ti", "Ti", "Ru", "Ru", "Ru", "Ru", "Ti", "Ti", "Ti", "Ti", "Ru", "Ru", "Ru", "Ru", "Ti", "Ti", "Ti", "Ti"], "cartesian_positions_angstrom": [[-1.138, 4.541, -13.176], [2.857, 3.176, -13.16], [-4.22, 1.827, -13.119], [-0.304, 0.326, -13.009], [1.176, 5.045, -12.315], [-5.68, 3.766, -11.864], [-2.699, 6.237, -11.996], [-1.959, 2.326, -11.896], [0.338, 2.74, -11.558], [3.472, 5.268, -11.445], [0.015, 6.894, -11.331], [3.539, 3.128, -11.187], [-0.254, 0.27, -10.434], [1.352, 1.446, -10.109], [-3.937, 1.941, -10.392], [-1.687, 6.502, -10.105], [1.62, 5.59, -10.143], [-1.183, 4.565, -10.406], [-2.816, 3.583, -10.156], [-2.014, 1.024, -10.043], [1.989, 3.516, -10.076], [-4.777, 2.714, -7.671], [-6.37, 3.746, -8.188], [1.561, 6.256, -8.118], [-1.607, 6.457, -8.128], [-0.048, 5.525, -7.437], [-0.026, 0.04, -7.572], [-3.12, 3.688, -8.192], [-1.707, 0.969, -8.09], [1.595, 2.787, -7.455], [-3.131, 5.478, -7.426], [3.182, 5.524, -7.36], [-0.057, 3.645, -8.154], [-1.615, 2.749, -7.399], [3.309, 3.696, -7.987], [-4.778, 2.75, -5.587], [-3.174, 5.504, -5.478], [-1.595, 2.76, -5.482], [-0.013, 5.527, -5.496], [-0.002, 0.011, -5.553], [1.588, 2.772, -5.503], [3.19, 5.53, -5.441], [-6.367, 3.673, -4.921], [3.194, 3.673, -4.866], [-3.207, 3.664, -4.879], [-1.598, 6.462, -4.878], [-1.576, 0.918, -4.862], [-0.001, 3.689, -4.862], [1.584, 6.458, -4.88], [-6.377, 3.682, -2.917], [3.188, 3.682, -2.917], [-3.188, 3.682, -2.917], [-1.594, 6.443, -2.917], [-1.594, 0.92, -2.917], [0.0, 3.682, -2.917], [1.594, 6.443, -2.917], [-4.783, 2.761, -2.277], [-3.188, 5.522, -2.277], [-1.594, 2.761, -2.277], [0.0, 5.522, -2.277], [0.0, 0.0, -2.277], [1.594, 2.761, -2.277], [3.188, 5.522, -2.277], [-4.783, 2.761, -0.32], [-3.188, 5.522, -0.32], [-1.594, 2.761, -0.32], [0.0, 5.522, -0.32], [0.0, 0.0, -0.32], [1.594, 2.761, -0.32], [3.188, 5.522, -0.32], [-6.377, 3.682, 0.32], [3.188, 3.682, 0.32], [-3.188, 3.682, 0.32], [-1.594, 6.443, 0.32], [-1.594, 0.92, 0.32], [0.0, 3.682, 0.32], [1.594, 6.443, 0.32], [-6.377, 3.682, 2.277], [3.188, 3.682, 2.277], [-3.188, 3.682, 2.277], [-1.594, 6.443, 2.277], [-1.594, 0.92, 2.277], [0.0, 3.682, 2.277], [1.594, 6.443, 2.277], [-4.783, 2.761, 2.917], [-3.188, 5.522, 2.917], [-1.594, 2.761, 2.917], [0.0, 5.522, 2.917], [0.0, 0.0, 2.917], [1.594, 2.761, 2.917], [3.188, 5.522, 2.917], [-4.786, 2.762, 4.876], [-3.203, 5.522, 4.878], [-1.604, 2.769, 4.881], [-0.004, 5.522, 4.873], [-0.01, 0.003, 4.873], [1.584, 2.773, 4.872], [3.175, 5.523, 4.872], [-6.382, 3.693, 5.482], [3.175, 3.688, 5.517], [-3.198, 3.686, 5.518], [-1.601, 6.439, 5.486], [-1.611, 0.922, 5.495], [-0.009, 3.688, 5.52], [1.586, 6.445, 5.515], [-6.378, 3.709, 7.427], [-1.602, 6.427, 7.434], [-1.63, 0.918, 7.448], [1.581, 6.446, 7.481], [3.164, 3.691, 7.484], [-0.013, 3.697, 7.49], [-3.207, 3.69, 7.49], [-7.977, 2.765, 7.984], [-1.605, 2.749, 8.086], [-3.203, 5.545, 8.087], [-4.817, 2.768, 8.087], [-0.013, 5.543, 8.126], [1.571, 2.766, 8.126], [3.169, 5.524, 8.142], [-1.534, 8.239, 9.883], [-1.606, 2.696, 10.039], [-4.872, 2.802, 10.054], [-3.165, 5.586, 10.059], [1.505, 2.732, 10.108], [-0.019, 5.621, 10.116], [3.19, 5.493, 10.131], [-3.206, 3.689, 10.507], [-0.072, 3.753, 10.673], [-1.525, 0.833, 10.665], [-1.626, 6.514, 10.729], [-6.461, 3.67, 10.747], [3.133, 3.632, 10.753], [1.634, 6.496, 10.764], [-3.325, 3.78, 12.4], [-0.607, 0.305, 12.398], [-0.56, 4.003, 12.582], [2.976, 3.213, 12.69], [1.926, 6.806, 12.736], [-0.359, 2.133, 12.891], [-5.776, 3.27, 13.68], [-2.747, 6.112, 13.763], [1.333, 4.726, 13.974], [-2.069, 1.966, 13.967], [-0.35, 6.576, 14.608], [0.535, 2.334, 14.607], [3.702, 5.216, 14.635], [-3.528, 3.848, 14.811], [6.066, 5.63, 15.606], [-1.099, 4.267, 15.644], [2.888, 2.893, 15.654], [2.021, 7.044, 15.662], [-1.898, 1.962, 16.499], [-5.921, 3.327, 16.477], [1.261, 4.727, 16.512], [-2.698, 6.13, 16.482], [0.48, 2.415, 17.438], [-3.512, 3.809, 17.454], [3.663, 5.2, 17.434], [-0.34, 6.565, 17.435], [2.058, 7.024, 18.331], [6.052, 5.651, 18.347], [-1.125, 4.265, 18.327], [2.86, 2.892, 18.323], [-1.93, 1.968, 19.27], [-5.909, 3.346, 19.234], [1.264, 4.731, 19.254], [-2.728, 6.113, 19.239], [-0.338, 6.556, 20.156], [3.646, 5.194, 20.182], [-3.518, 3.81, 20.147], [0.46, 2.44, 20.174], [2.05, 7.031, 21.088], [6.054, 5.636, 21.058], [-1.139, 4.284, 21.067], [2.849, 2.89, 21.03], [-2.702, 6.133, 21.999], [1.242, 4.796, 22.046], [-5.936, 3.288, 21.958], [-1.934, 1.963, 22.016]]}}], "notes_on_the_results": {"notes": ["in cell 1 the two interfaces together hold much more N than the semiconductor's formula gives, as the search could add and remove atoms; a real contact with less N to draw on could have another barrier", "the search could add or remove atoms at the chemical potentials given, as if from a reservoir, and the interface energy includes what that gained; had the two crystals been their only source, with pure elements left over, the same cells would give 2.85 J/m², or less if those elements reacted in turn"]}, "run_times": ["structure search with the learned potential PET-MAD (179 atoms): 1,105 s on 16 vCPUs (AMD EPYC).", "r²SCAN relaxation in our DFT code (179 atoms): 308 s on 16 vCPUs (Intel Xeon).", "r²SCAN single point in our DFT code (179 atoms): 1,043 s on 16 vCPUs (AMD EPYC)."]}